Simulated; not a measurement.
{"material": "amorphous Hf₀.₆Ga₀.₄O₁.₈ on GaN", "family": "amorphous insulators on GaN and silicon carbide", "design": {"channel": "GaN", "host": "Hf", "guest": "Ga", "share": 0.4, "nitrogen": 0}, "what": "one periodic stack of amorphous Hf₀.₆Ga₀.₄O₁.₈ and GaN(0001), with two interfaces", "formula": "Ga136Hf24H18N120O81", "method": "Quenched from the melt with the learned potential PET-MAD, and partly relaxed in r²SCAN with the channel's inner planes held. The barriers use this stack's line-up, HSE06 edges for the channel, and dielectric-dependent PBE0 edges for the vibrating glass. The channel is two mirrored halves, whose backs are capped with hydrogen and face each other across a gap.", "check_against_measurements": {"summary": "Barriers for holes were compared with 18 photoemission values from three groups, mostly of simple oxides on GaN. A change of insulator within one group's values was 0.63 eV off, against 1.03 eV for predicting no change, but among the metal oxides alone it was hardly better than predicting no change. Barriers for electrons failed the same check (1.6 eV off, no better than no change), and oxynitrides, the interface's own dipole and the other properties are unchecked.", "properties": {"barrier for holes": {"bar": "missed, with an error in a change of 0.63 eV, where 0.5 was allowed and predicting no change gives 1.03", "least_change_taken_as_resolved": "0.65 eV"}}, "failed": {"barrier for electrons": "an error in a change of 1.63 eV, against a bar of 0.50 and 1.60 for predicting no change"}}, "caveats": ["The hybrid's gaps of these glasses can miss those of real films by about 2 eV either way. Silica's is 9.9 eV against a measured 8.9 (Afanas'ev and Stesmans, 2000), and MgO's barriers on GaN are 2.3 eV for holes and 0.1 for electrons, against a measured 1.2 and 2.8 (Supardan and colleagues, 2019)."], "caution": "Some of these results are doubtful; see the notes after them.", "against_photoemission": "This very pair wasn't compared. In the check's HfO₂ on GaN, the barrier for holes is 0.31 eV above the median of 2 series of measurements (whose values span 1.3 eV). This design may miss by another amount.", "quench_ps": 13.8, "barriers_ev": {"electrons": 1.738, "holes": 0.881}, "r2scan_gap_at_one_k_point_ev": 2.207, "largest_force_left_ev_angstrom": 0.109, "structure_from_learned_potential": {"lattice_angstrom": [[9.567, 5.524, 0.0], [-9.567, 5.524, 0.0], [0.0, 0.0, 44.936]], "sites_fractional": [["Ga", 0.999, 0.4975, 0.6221], ["Ga", 0.1676, 0.8325, 0.6203], ["Ga", 0.9975, 0.997, 0.623], ["Ga", 0.1664, 0.3296, 0.6242], ["Ga", 0.3298, 0.6619, 0.6228], ["Ga", 0.3288, 0.161, 0.6225], ["Ga", 0.507, 0.5004, 0.6296], ["Ga", 0.6602, 0.8284, 0.6241], ["Ga", 0.4962, 0.9921, 0.6224], ["Ga", 0.6609, 0.3281, 0.6254], ["Ga", 0.8363, 0.6668, 0.6229], ["Ga", 0.8299, 0.1603, 0.6238], ["N", 0.1647, 0.6633, 0.6081], ["N", 0.3347, 0.9984, 0.6083], ["N", 0.1633, 0.1641, 0.6092], ["N", 0.3377, 0.4957, 0.6117], ["N", 0.4963, 0.8277, 0.6088], ["N", 0.4969, 0.3323, 0.6116], ["N", 0.6667, 0.6638, 0.6111], ["N", 0.829, 0.9943, 0.6096], ["N", 0.6638, 0.1633, 0.6102], ["N", 0.8288, 0.4946, 0.6106], ["N", 1.0, 0.833, 0.6087], ["N", 0.9976, 0.3286, 0.6104], ["Ga", 0.1668, 0.6661, 0.5655], ["Ga", 0.3342, 0.0003, 0.5655], ["Ga", 0.1661, 0.1665, 0.5661], ["Ga", 0.335, 0.4991, 0.5675], ["Ga", 0.4998, 0.8327, 0.5659], ["Ga", 0.4999, 0.3343, 0.5674], ["Ga", 0.6656, 0.6657, 0.5672], ["Ga", 0.8326, 0.9992, 0.5664], ["Ga", 0.6665, 0.1667, 0.5667], ["Ga", 0.8322, 0.4988, 0.5666], ["Ga", 0.9997, 0.8335, 0.5657], ["Ga", 0.9998, 0.3322, 0.5666], ["N", 0.0, 0.5, 0.5524], ["N", 0.1667, 0.8333, 0.5524], ["N", 0.0, 0.0, 0.5524], ["N", 0.1667, 0.3333, 0.5524], ["N", 0.3333, 0.6667, 0.5524], ["N", 0.3333, 0.1667, 0.5524], ["N", 0.5, 0.5, 0.5524], ["N", 0.6667, 0.8333, 0.5524], ["N", 0.5, 0.0, 0.5524], ["N", 0.6667, 0.3333, 0.5524], ["N", 0.8333, 0.6667, 0.5524], ["N", 0.8333, 0.1667, 0.5524], ["Ga", 0.0, 0.5, 0.5088], ["Ga", 0.1667, 0.8333, 0.5088], ["Ga", 0.0, 0.0, 0.5088], ["Ga", 0.1667, 0.3333, 0.5088], ["Ga", 0.3333, 0.6667, 0.5088], ["Ga", 0.3333, 0.1667, 0.5088], ["Ga", 0.5, 0.5, 0.5088], ["Ga", 0.6667, 0.8333, 0.5088], ["Ga", 0.5, 0.0, 0.5088], ["Ga", 0.6667, 0.3333, 0.5088], ["Ga", 0.8333, 0.6667, 0.5088], ["Ga", 0.8333, 0.1667, 0.5088], ["N", 0.1667, 0.6667, 0.4946], ["N", 0.3333, 1.0, 0.4946], ["N", 0.1667, 0.1667, 0.4946], ["N", 0.3333, 0.5, 0.4946], ["N", 0.5, 0.8333, 0.4946], ["N", 0.5, 0.3333, 0.4946], ["N", 0.6667, 0.6667, 0.4946], ["N", 0.8333, 1.0, 0.4946], ["N", 0.6667, 0.1667, 0.4946], ["N", 0.8333, 0.5, 0.4946], ["N", 0.0, 0.8333, 0.4946], ["N", 1.0, 0.3333, 0.4946], ["Ga", 0.1667, 0.6667, 0.451], ["Ga", 0.3333, 1.0, 0.451], ["Ga", 0.1667, 0.1667, 0.451], ["Ga", 0.3333, 0.5, 0.451], ["Ga", 0.5, 0.8333, 0.451], ["Ga", 0.5, 0.3333, 0.451], ["Ga", 0.6667, 0.6667, 0.451], ["Ga", 0.8333, 1.0, 0.451], ["Ga", 0.6667, 0.1667, 0.451], ["Ga", 0.8333, 0.5, 0.451], ["Ga", 0.0, 0.8333, 0.451], ["Ga", 1.0, 0.3333, 0.451], ["N", 0.0, 0.5, 0.4368], ["N", 0.1667, 0.8333, 0.4368], ["N", 0.0, 0.0, 0.4368], ["N", 0.1667, 0.3333, 0.4368], ["N", 0.3333, 0.6667, 0.4368], ["N", 0.3333, 0.1667, 0.4368], ["N", 0.5, 0.5, 0.4368], ["N", 0.6667, 0.8333, 0.4368], ["N", 0.5, 0.0, 0.4368], ["N", 0.6667, 0.3333, 0.4368], ["N", 0.8333, 0.6667, 0.4368], ["N", 0.8333, 0.1667, 0.4368], ["Ga", 0.0, 0.5, 0.3932], ["Ga", 0.1667, 0.8333, 0.3932], ["Ga", 0.0, 0.0, 0.3932], ["Ga", 0.1667, 0.3333, 0.3932], ["Ga", 0.3333, 0.6667, 0.3932], ["Ga", 0.3333, 0.1667, 0.3932], ["Ga", 0.5, 0.5, 0.3932], ["Ga", 0.6667, 0.8333, 0.3932], ["Ga", 0.5, 0.0, 0.3932], ["Ga", 0.6667, 0.3333, 0.3932], ["Ga", 0.8333, 0.6667, 0.3932], ["Ga", 0.8333, 0.1667, 0.3932], ["N", 0.1667, 0.6667, 0.379], ["N", 0.3333, 1.0, 0.379], ["N", 0.1667, 0.1667, 0.379], ["N", 0.3333, 0.5, 0.379], ["N", 0.5, 0.8333, 0.379], ["N", 0.5, 0.3333, 0.379], ["N", 0.6667, 0.6667, 0.379], ["N", 0.8333, 1.0, 0.379], ["N", 0.6667, 0.1667, 0.379], ["N", 0.8333, 0.5, 0.379], ["N", 0.0, 0.8333, 0.379], ["N", 1.0, 0.3333, 0.379], ["H", 0.3333, 1.0, 0.3563], ["H", 0.1667, 0.1667, 0.3563], ["H", 0.3333, 0.5, 0.3563], ["H", 0.5, 0.8333, 0.3563], ["H", 0.6667, 0.6667, 0.3563], ["H", 0.6667, 0.1667, 0.3563], ["H", 0.8333, 0.5, 0.3563], ["H", 0.0, 0.8333, 0.3563], ["H", 1.0, 0.3333, 0.3563], ["Ga", 0.0016, 0.4985, 0.0014], ["Ga", 0.1708, 0.8391, 0.0035], ["Ga", 0.0008, 0.999, 0.0005], ["Ga", 0.1706, 0.3334, 0.0012], ["Ga", 0.3359, 0.6647, 0.9994], ["Ga", 0.337, 0.1672, 0.0007], ["Ga", 0.5016, 0.5006, 0.9985], ["Ga", 0.6679, 0.8329, 0.9986], ["Ga", 0.4988, 0.9997, 0.9996], ["Ga", 0.6727, 0.3378, 0.0001], ["Ga", 0.8399, 0.6683, 0.999], ["Ga", 0.8353, 0.1638, 0.9997], ["N", 0.1695, 0.6672, 0.0139], ["N", 0.3386, 0.0042, 0.0163], ["N", 0.1678, 0.1648, 0.0142], ["N", 0.336, 0.5007, 0.0146], ["N", 0.5024, 0.8339, 0.0135], ["N", 0.5047, 0.3372, 0.0143], ["N", 0.6707, 0.667, 0.0124], ["N", 0.8329, 0.9976, 0.0141], ["N", 0.6691, 0.1662, 0.0131], ["N", 0.8373, 0.5028, 0.0147], ["N", 0.0006, 0.8338, 0.0152], ["N", 0.0011, 0.3307, 0.0145], ["Ga", 0.1676, 0.6666, 0.0578], ["Ga", 0.3348, 0.0013, 0.0587], ["Ga", 0.167, 0.1661, 0.0578], ["Ga", 0.3341, 0.5004, 0.0578], ["Ga", 0.5006, 0.8336, 0.0572], ["Ga", 0.5008, 0.3344, 0.0575], ["Ga", 0.6672, 0.6666, 0.0568], ["Ga", 0.8329, 0.9995, 0.0576], ["Ga", 0.6669, 0.1665, 0.0572], ["Ga", 0.8337, 0.5006, 0.0579], ["Ga", 0.9993, 0.8331, 0.0582], ["Ga", 0.0, 0.3326, 0.0579], ["N", 0.0, 0.5, 0.072], ["N", 0.1667, 0.8333, 0.072], ["N", 0.0, 0.0, 0.072], ["N", 0.1667, 0.3333, 0.072], ["N", 0.3333, 0.6667, 0.072], ["N", 0.3333, 0.1667, 0.072], ["N", 0.5, 0.5, 0.072], ["N", 0.6667, 0.8333, 0.072], ["N", 0.5, 0.0, 0.072], ["N", 0.6667, 0.3333, 0.072], ["N", 0.8333, 0.6667, 0.072], ["N", 0.8333, 0.1667, 0.072], ["Ga", 0.0, 0.5, 0.1156], ["Ga", 0.1667, 0.8333, 0.1156], ["Ga", 0.0, 0.0, 0.1156], ["Ga", 0.1667, 0.3333, 0.1156], ["Ga", 0.3333, 0.6667, 0.1156], ["Ga", 0.3333, 0.1667, 0.1156], ["Ga", 0.5, 0.5, 0.1156], ["Ga", 0.6667, 0.8333, 0.1156], ["Ga", 0.5, 0.0, 0.1156], ["Ga", 0.6667, 0.3333, 0.1156], ["Ga", 0.8333, 0.6667, 0.1156], ["Ga", 0.8333, 0.1667, 0.1156], ["N", 0.1667, 0.6667, 0.1298], ["N", 0.3333, 1.0, 0.1298], ["N", 0.1667, 0.1667, 0.1298], ["N", 0.3333, 0.5, 0.1298], ["N", 0.5, 0.8333, 0.1298], ["N", 0.5, 0.3333, 0.1298], ["N", 0.6667, 0.6667, 0.1298], ["N", 0.8333, 1.0, 0.1298], ["N", 0.6667, 0.1667, 0.1298], ["N", 0.8333, 0.5, 0.1298], ["N", 0.0, 0.8333, 0.1298], ["N", 1.0, 0.3333, 0.1298], ["Ga", 0.1667, 0.6667, 0.1734], ["Ga", 0.3333, 1.0, 0.1734], ["Ga", 0.1667, 0.1667, 0.1734], ["Ga", 0.3333, 0.5, 0.1734], ["Ga", 0.5, 0.8333, 0.1734], ["Ga", 0.5, 0.3333, 0.1734], ["Ga", 0.6667, 0.6667, 0.1734], ["Ga", 0.8333, 1.0, 0.1734], ["Ga", 0.6667, 0.1667, 0.1734], ["Ga", 0.8333, 0.5, 0.1734], ["Ga", 0.0, 0.8333, 0.1734], ["Ga", 1.0, 0.3333, 0.1734], ["N", 0.0, 0.5, 0.1876], ["N", 0.1667, 0.8333, 0.1876], ["N", 0.0, 0.0, 0.1876], ["N", 0.1667, 0.3333, 0.1876], ["N", 0.3333, 0.6667, 0.1876], ["N", 0.3333, 0.1667, 0.1876], ["N", 0.5, 0.5, 0.1876], ["N", 0.6667, 0.8333, 0.1876], ["N", 0.5, 0.0, 0.1876], ["N", 0.6667, 0.3333, 0.1876], ["N", 0.8333, 0.6667, 0.1876], ["N", 0.8333, 0.1667, 0.1876], ["Ga", 0.0, 0.5, 0.2312], ["Ga", 0.1667, 0.8333, 0.2312], ["Ga", 0.0, 0.0, 0.2312], ["Ga", 0.1667, 0.3333, 0.2312], ["Ga", 0.3333, 0.6667, 0.2312], ["Ga", 0.3333, 0.1667, 0.2312], ["Ga", 0.5, 0.5, 0.2312], ["Ga", 0.6667, 0.8333, 0.2312], ["Ga", 0.5, 0.0, 0.2312], ["Ga", 0.6667, 0.3333, 0.2312], ["Ga", 0.8333, 0.6667, 0.2312], ["Ga", 0.8333, 0.1667, 0.2312], ["N", 0.1667, 0.6667, 0.2454], ["N", 0.3333, 1.0, 0.2454], ["N", 0.1667, 0.1667, 0.2454], ["N", 0.3333, 0.5, 0.2454], ["N", 0.5, 0.8333, 0.2454], ["N", 0.5, 0.3333, 0.2454], ["N", 0.6667, 0.6667, 0.2454], ["N", 0.8333, 1.0, 0.2454], ["N", 0.6667, 0.1667, 0.2454], ["N", 0.8333, 0.5, 0.2454], ["N", 0.0, 0.8333, 0.2454], ["N", 1.0, 0.3333, 0.2454], ["H", 0.3333, 1.0, 0.2681], ["H", 0.1667, 0.1667, 0.2681], ["H", 0.3333, 0.5, 0.2681], ["H", 0.5, 0.8333, 0.2681], ["H", 0.6667, 0.6667, 0.2681], ["H", 0.6667, 0.1667, 0.2681], ["H", 0.8333, 0.5, 0.2681], ["H", 0.0, 0.8333, 0.2681], ["H", 1.0, 0.3333, 0.2681], ["Hf", 0.6445, 0.1394, 0.6878], ["O", 0.2709, 0.5524, 0.7135], ["O", 0.061, 0.9201, 0.9029], ["O", 0.4515, 0.747, 0.7406], ["Hf", 0.2221, 0.6632, 0.7499], ["O", 0.2549, 0.8236, 0.8385], ["O", 0.1768, 0.0048, 0.8477], ["O", 0.8634, 0.1534, 0.958], ["O", 0.3745, 0.4993, 0.9039], ["O", 0.5671, 0.2833, 0.8045], ["O", 0.2354, 0.2674, 0.8462], ["Ga", 0.026, 0.6806, 0.6793], ["O", 0.3223, 0.5404, 0.8389], ["O", 0.7995, 0.2258, 0.86], ["Hf", 0.1231, 0.8016, 0.8776], ["O", 0.4675, 0.0004, 0.9587], ["Ga", 0.1287, 0.456, 0.6841], ["O", 0.7949, 0.1259, 0.6645], ["Hf", 0.4455, 0.7802, 0.6944], ["O", 0.6886, 0.3485, 0.9593], ["O", 0.8022, 0.4298, 0.7705], ["O", 0.1526, 0.3182, 0.6656], ["O", 0.1885, 0.8776, 0.9635], ["Ga", 0.8514, 0.5409, 0.8052], ["O", 0.9561, 0.8448, 0.7983], ["Ga", 0.7564, 0.916, 0.8641], ["O", 0.0414, 0.6454, 0.8063], ["O", 0.2184, 0.8328, 0.7678], ["O", 0.0429, 0.4012, 0.8331], ["O", 0.3597, 0.194, 0.9604], ["Hf", 0.216, 0.3848, 0.8044], ["O", 0.7726, 0.7985, 0.7121], ["Ga", 0.8988, 0.2005, 0.8266], ["O", 0.6908, 0.8499, 0.7861], ["Hf", 0.5061, 0.9866, 0.8796], ["Hf", 0.6212, 0.9207, 0.7569], ["O", 0.196, 0.0131, 0.7166], ["O", 0.9685, 0.3453, 0.7086], ["O", 0.2831, 0.0699, 0.7916], ["Hf", 0.1347, 0.8699, 0.808], ["O", 0.6406, 0.8216, 0.665], ["O", 0.6344, 0.2942, 0.6662], ["O", 0.0512, 0.649, 0.7179], ["Ga", 0.8352, 0.9861, 0.9398], ["O", 0.3229, 0.8469, 0.7125], ["O", 0.2618, 0.5881, 0.7882], ["Hf", 0.9324, 0.4198, 0.8748], ["O", 0.3844, 0.3621, 0.7998], ["O", 0.8214, 0.4908, 0.9004], ["O", 0.4572, 0.1196, 0.7067], ["Hf", 0.1603, 0.1471, 0.6914], ["O", 0.6059, 0.9253, 0.854], ["Ga", 0.0348, 0.8512, 0.9415], ["O", 0.3482, 0.6815, 0.9582], ["O", 0.9352, 0.7155, 0.8598], ["Hf", 0.5168, 0.6742, 0.9281], ["O", 0.8834, 0.6786, 0.9578], ["Hf", 0.6588, 0.2195, 0.7704], ["Hf", 0.8178, 0.9679, 0.6903], ["Ga", 0.5489, 0.4273, 0.7788], ["O", 0.6185, 0.131, 0.9073], ["O", 0.6397, 0.9659, 0.7104], ["O", 0.7471, 0.5122, 0.7115], ["O", 0.725, 0.7499, 0.8462], ["Hf", 0.3131, 0.8237, 0.9371], ["O", 0.2094, 0.3455, 0.7572], ["Hf", 0.9971, 0.255, 0.7488], ["O", 0.8702, 0.6828, 0.664], ["O", 0.3401, 0.3131, 0.7056], ["O", 0.1126, 0.6083, 0.8709], ["O", 0.2858, 0.1154, 0.6619], ["Ga", 0.3075, 0.9754, 0.6844], ["O", 0.5057, 0.0137, 0.7646], ["Ga", 0.35, 0.4517, 0.7316], ["O", 0.8611, 0.9899, 0.8995], ["Hf", 0.3313, 0.3285, 0.9322], ["O", 0.9875, 0.468, 0.9603], ["O", 0.5288, 0.4986, 0.7408], ["O", 0.1685, 0.8319, 0.6615], ["O", 0.7873, 0.1307, 0.7549], ["O", 0.0906, 0.7092, 0.9211], ["Ga", 0.9125, 0.551, 0.9364], ["O", 0.4949, 0.2568, 0.7522], ["Ga", 0.7216, 0.6429, 0.6906], ["O", 0.9906, 0.1134, 0.7173], ["Ga", 0.013, 0.3237, 0.9439], ["O", 0.0017, 0.3543, 0.9059], ["O", 0.0184, 0.2241, 0.7935], ["Hf", 0.8906, 0.4602, 0.7295], ["O", 0.6728, 0.8382, 0.9564], ["Hf", 0.1929, 0.62, 0.8305], ["O", 0.0463, 0.4684, 0.7562], ["O", 0.7388, 0.1841, 0.807], ["Ga", 0.7713, 0.7693, 0.8062], ["Ga", 0.3755, 0.4479, 0.8651], ["O", 0.4761, 0.9694, 0.6644], ["O", 0.4659, 0.813, 0.9093], ["Hf", 0.3691, 0.2001, 0.8287], ["Hf", 0.0704, 0.0756, 0.8761], ["O", 0.4873, 0.1304, 0.8512], ["O", 0.9214, 0.0601, 0.8451], ["O", 0.7024, 0.2705, 0.7231], ["O", 0.1709, 0.2142, 0.9057], ["O", 0.7893, 0.4492, 0.8417], ["Hf", 0.3355, 0.0297, 0.7491], ["O", 0.7105, 0.5824, 0.7951], ["O", 0.0209, 0.5197, 0.6632], ["O", 0.4696, 0.2975, 0.9102], ["O", 0.9786, 0.9709, 0.9591], ["O", 0.1712, 0.3355, 0.96], ["Hf", 0.5347, 0.2011, 0.9364], ["Hf", 0.7268, 0.5884, 0.8715], ["O", 0.559, 0.5098, 0.6708], ["O", 0.9863, 0.0069, 0.6642], ["O", 0.3178, 0.6499, 0.6631], ["O", 0.4793, 0.5111, 0.9578], ["Hf", 0.5439, 0.3447, 0.7086], ["Ga", 0.6684, 0.252, 0.8375], ["O", 0.3174, 0.9298, 0.8995], ["O", 0.6651, 0.6706, 0.9033], ["O", 0.532, 0.4374, 0.8551]]}, "structure_after_r2scan": {"lattice_angstrom": [[9.567, 5.524, 0.0], [-9.567, 5.524, 0.0], [0.0, 0.0, 44.936]], "sites_fractional": [["Ga", 0.0005, 0.5, 0.6228], ["Ga", 0.1695, 0.8348, 0.6209], ["Ga", 0.9991, 0.9986, 0.6233], ["Ga", 0.1679, 0.3316, 0.6246], ["Ga", 0.3316, 0.6638, 0.6232], ["Ga", 0.3307, 0.163, 0.6229], ["Ga", 0.5086, 0.502, 0.6297], ["Ga", 0.6616, 0.8303, 0.6246], ["Ga", 0.498, 0.9943, 0.6231], ["Ga", 0.6625, 0.3297, 0.6257], ["Ga", 0.8375, 0.6685, 0.6233], ["Ga", 0.8313, 0.1622, 0.6242], ["N", 0.1664, 0.6655, 0.6084], ["N", 0.3364, 0.0003, 0.6086], ["N", 0.1649, 0.1658, 0.6095], ["N", 0.339, 0.4975, 0.6117], ["N", 0.4978, 0.8298, 0.6091], ["N", 0.4986, 0.3339, 0.6116], ["N", 0.6682, 0.6657, 0.6112], ["N", 0.8305, 0.9961, 0.6098], ["N", 0.6651, 0.1647, 0.6103], ["N", 0.8304, 0.4965, 0.6107], ["N", 0.0017, 0.8346, 0.6089], ["N", 0.9992, 0.3311, 0.6107], ["Ga", 0.1671, 0.6665, 0.5658], ["Ga", 0.3343, 0.0005, 0.5658], ["Ga", 0.1663, 0.1668, 0.5664], ["Ga", 0.3352, 0.4993, 0.5677], ["Ga", 0.4999, 0.833, 0.5662], ["Ga", 0.5001, 0.3346, 0.5676], ["Ga", 0.6659, 0.666, 0.5674], ["Ga", 0.8326, 0.9992, 0.5666], ["Ga", 0.6664, 0.1667, 0.5669], ["Ga", 0.8325, 0.4991, 0.5669], ["Ga", 0.9998, 0.8337, 0.5659], ["Ga", 1.0, 0.3327, 0.5668], ["N", 0.0, 0.5, 0.5524], ["N", 0.1667, 0.8333, 0.5524], ["N", 0.0, 0.0, 0.5524], ["N", 0.1667, 0.3333, 0.5524], ["N", 0.3333, 0.6667, 0.5524], ["N", 0.3333, 0.1667, 0.5524], ["N", 0.5, 0.5, 0.5524], ["N", 0.6667, 0.8333, 0.5524], ["N", 0.5, 0.0, 0.5524], ["N", 0.6667, 0.3333, 0.5524], ["N", 0.8333, 0.6667, 0.5524], ["N", 0.8333, 0.1667, 0.5524], ["Ga", 0.0, 0.5, 0.5088], ["Ga", 0.1667, 0.8333, 0.5088], ["Ga", 0.0, 0.0, 0.5088], ["Ga", 0.1667, 0.3333, 0.5088], ["Ga", 0.3333, 0.6667, 0.5088], ["Ga", 0.3333, 0.1667, 0.5088], ["Ga", 0.5, 0.5, 0.5088], ["Ga", 0.6667, 0.8333, 0.5088], ["Ga", 0.5, 0.0, 0.5088], ["Ga", 0.6667, 0.3333, 0.5088], ["Ga", 0.8333, 0.6667, 0.5088], ["Ga", 0.8333, 0.1667, 0.5088], ["N", 0.1667, 0.6667, 0.4946], ["N", 0.3333, 1.0, 0.4946], ["N", 0.1667, 0.1667, 0.4946], ["N", 0.3333, 0.5, 0.4946], ["N", 0.5, 0.8333, 0.4946], ["N", 0.5, 0.3333, 0.4946], ["N", 0.6667, 0.6667, 0.4946], ["N", 0.8333, 1.0, 0.4946], ["N", 0.6667, 0.1667, 0.4946], ["N", 0.8333, 0.5, 0.4946], ["N", 0.0, 0.8333, 0.4946], ["N", 1.0, 0.3333, 0.4946], ["Ga", 0.1667, 0.6667, 0.451], ["Ga", 0.3333, 1.0, 0.451], ["Ga", 0.1667, 0.1667, 0.451], ["Ga", 0.3333, 0.5, 0.451], ["Ga", 0.5, 0.8333, 0.451], ["Ga", 0.5, 0.3333, 0.451], ["Ga", 0.6667, 0.6667, 0.451], ["Ga", 0.8333, 1.0, 0.451], ["Ga", 0.6667, 0.1667, 0.451], ["Ga", 0.8333, 0.5, 0.451], ["Ga", 0.0, 0.8333, 0.451], ["Ga", 1.0, 0.3333, 0.451], ["N", 0.0, 0.5, 0.4368], ["N", 0.1667, 0.8333, 0.4368], ["N", 0.0, 0.0, 0.4368], ["N", 0.1667, 0.3333, 0.4368], ["N", 0.3333, 0.6667, 0.4368], ["N", 0.3333, 0.1667, 0.4368], ["N", 0.5, 0.5, 0.4368], ["N", 0.6667, 0.8333, 0.4368], ["N", 0.5, 0.0, 0.4368], ["N", 0.6667, 0.3333, 0.4368], ["N", 0.8333, 0.6667, 0.4368], ["N", 0.8333, 0.1667, 0.4368], ["Ga", 0.0, 0.5, 0.3932], ["Ga", 0.1667, 0.8333, 0.3932], ["Ga", 0.0, 0.0, 0.3932], ["Ga", 0.1667, 0.3333, 0.3932], ["Ga", 0.3333, 0.6667, 0.3932], ["Ga", 0.3333, 0.1667, 0.3932], ["Ga", 0.5, 0.5, 0.3932], ["Ga", 0.6667, 0.8333, 0.3932], ["Ga", 0.5, 0.0, 0.3932], ["Ga", 0.6667, 0.3333, 0.3932], ["Ga", 0.8333, 0.6667, 0.3932], ["Ga", 0.8333, 0.1667, 0.3932], ["N", 0.1667, 0.6667, 0.379], ["N", 0.3333, 1.0, 0.379], ["N", 0.1667, 0.1667, 0.379], ["N", 0.3333, 0.5, 0.379], ["N", 0.5, 0.8333, 0.379], ["N", 0.5, 0.3333, 0.379], ["N", 0.6667, 0.6667, 0.379], ["N", 0.8333, 1.0, 0.379], ["N", 0.6667, 0.1667, 0.379], ["N", 0.8333, 0.5, 0.379], ["N", 0.0, 0.8333, 0.379], ["N", 1.0, 0.3333, 0.379], ["H", 0.3333, 1.0, 0.3563], ["H", 0.1667, 0.1667, 0.3563], ["H", 0.3333, 0.5, 0.3563], ["H", 0.5, 0.8333, 0.3563], ["H", 0.6667, 0.6667, 0.3563], ["H", 0.6667, 0.1667, 0.3563], ["H", 0.8333, 0.5, 0.3563], ["H", 0.0, 0.8333, 0.3563], ["H", 1.0, 0.3333, 0.3563], ["Ga", 0.9989, 0.4999, 0.0017], ["Ga", 0.1687, 0.8406, 0.0036], ["Ga", 0.9983, 0.9998, 0.0006], ["Ga", 0.1682, 0.335, 0.0015], ["Ga", 0.3336, 0.6661, 0.9996], ["Ga", 0.3343, 0.1683, 0.0008], ["Ga", 0.4989, 0.5016, 0.9984], ["Ga", 0.6659, 0.8344, 0.9986], ["Ga", 0.4968, 0.0008, 0.9998], ["Ga", 0.6688, 0.3376, 0.9996], ["Ga", 0.8375, 0.6691, 0.9991], ["Ga", 0.8337, 0.1654, 0.9998], ["N", 0.1672, 0.6686, 0.0141], ["N", 0.3369, 0.0056, 0.0163], ["N", 0.1653, 0.1659, 0.0143], ["N", 0.3342, 0.5021, 0.0148], ["N", 0.5007, 0.8351, 0.0136], ["N", 0.5023, 0.3384, 0.0143], ["N", 0.6685, 0.6683, 0.0124], ["N", 0.8311, 0.9989, 0.0142], ["N", 0.6675, 0.1673, 0.0131], ["N", 0.8338, 0.5028, 0.0146], ["N", 0.9984, 0.8348, 0.0154], ["N", 0.9989, 0.3323, 0.0147], ["Ga", 0.1672, 0.6666, 0.0578], ["Ga", 0.3347, 0.0016, 0.0587], ["Ga", 0.1666, 0.1662, 0.0577], ["Ga", 0.3341, 0.5006, 0.0578], ["Ga", 0.5004, 0.8339, 0.0572], ["Ga", 0.5006, 0.3346, 0.0574], ["Ga", 0.6669, 0.6667, 0.0567], ["Ga", 0.8327, 0.9996, 0.0576], ["Ga", 0.6667, 0.1666, 0.0571], ["Ga", 0.8329, 0.5005, 0.0578], ["Ga", 0.999, 0.8332, 0.0582], ["Ga", 0.9997, 0.3327, 0.058], ["N", 0.0, 0.5, 0.072], ["N", 0.1667, 0.8333, 0.072], ["N", 0.0, 0.0, 0.072], ["N", 0.1667, 0.3333, 0.072], ["N", 0.3333, 0.6667, 0.072], ["N", 0.3333, 0.1667, 0.072], ["N", 0.5, 0.5, 0.072], ["N", 0.6667, 0.8333, 0.072], ["N", 0.5, 0.0, 0.072], ["N", 0.6667, 0.3333, 0.072], ["N", 0.8333, 0.6667, 0.072], ["N", 0.8333, 0.1667, 0.072], ["Ga", 0.0, 0.5, 0.1156], ["Ga", 0.1667, 0.8333, 0.1156], ["Ga", 0.0, 0.0, 0.1156], ["Ga", 0.1667, 0.3333, 0.1156], ["Ga", 0.3333, 0.6667, 0.1156], ["Ga", 0.3333, 0.1667, 0.1156], ["Ga", 0.5, 0.5, 0.1156], ["Ga", 0.6667, 0.8333, 0.1156], ["Ga", 0.5, 0.0, 0.1156], ["Ga", 0.6667, 0.3333, 0.1156], ["Ga", 0.8333, 0.6667, 0.1156], ["Ga", 0.8333, 0.1667, 0.1156], ["N", 0.1667, 0.6667, 0.1298], ["N", 0.3333, 1.0, 0.1298], ["N", 0.1667, 0.1667, 0.1298], ["N", 0.3333, 0.5, 0.1298], ["N", 0.5, 0.8333, 0.1298], ["N", 0.5, 0.3333, 0.1298], ["N", 0.6667, 0.6667, 0.1298], ["N", 0.8333, 1.0, 0.1298], ["N", 0.6667, 0.1667, 0.1298], ["N", 0.8333, 0.5, 0.1298], ["N", 0.0, 0.8333, 0.1298], ["N", 1.0, 0.3333, 0.1298], ["Ga", 0.1667, 0.6667, 0.1734], ["Ga", 0.3333, 1.0, 0.1734], ["Ga", 0.1667, 0.1667, 0.1734], ["Ga", 0.3333, 0.5, 0.1734], ["Ga", 0.5, 0.8333, 0.1734], ["Ga", 0.5, 0.3333, 0.1734], ["Ga", 0.6667, 0.6667, 0.1734], ["Ga", 0.8333, 1.0, 0.1734], ["Ga", 0.6667, 0.1667, 0.1734], ["Ga", 0.8333, 0.5, 0.1734], ["Ga", 0.0, 0.8333, 0.1734], ["Ga", 1.0, 0.3333, 0.1734], ["N", 0.0, 0.5, 0.1876], ["N", 0.1667, 0.8333, 0.1876], ["N", 0.0, 0.0, 0.1876], ["N", 0.1667, 0.3333, 0.1876], ["N", 0.3333, 0.6667, 0.1876], ["N", 0.3333, 0.1667, 0.1876], ["N", 0.5, 0.5, 0.1876], ["N", 0.6667, 0.8333, 0.1876], ["N", 0.5, 0.0, 0.1876], ["N", 0.6667, 0.3333, 0.1876], ["N", 0.8333, 0.6667, 0.1876], ["N", 0.8333, 0.1667, 0.1876], ["Ga", 0.0, 0.5, 0.2312], ["Ga", 0.1667, 0.8333, 0.2312], ["Ga", 0.0, 0.0, 0.2312], ["Ga", 0.1667, 0.3333, 0.2312], ["Ga", 0.3333, 0.6667, 0.2312], ["Ga", 0.3333, 0.1667, 0.2312], ["Ga", 0.5, 0.5, 0.2312], ["Ga", 0.6667, 0.8333, 0.2312], ["Ga", 0.5, 0.0, 0.2312], ["Ga", 0.6667, 0.3333, 0.2312], ["Ga", 0.8333, 0.6667, 0.2312], ["Ga", 0.8333, 0.1667, 0.2312], ["N", 0.1667, 0.6667, 0.2454], ["N", 0.3333, 1.0, 0.2454], ["N", 0.1667, 0.1667, 0.2454], ["N", 0.3333, 0.5, 0.2454], ["N", 0.5, 0.8333, 0.2454], ["N", 0.5, 0.3333, 0.2454], ["N", 0.6667, 0.6667, 0.2454], ["N", 0.8333, 1.0, 0.2454], ["N", 0.6667, 0.1667, 0.2454], ["N", 0.8333, 0.5, 0.2454], ["N", 0.0, 0.8333, 0.2454], ["N", 1.0, 0.3333, 0.2454], ["H", 0.3333, 1.0, 0.2681], ["H", 0.1667, 0.1667, 0.2681], ["H", 0.3333, 0.5, 0.2681], ["H", 0.5, 0.8333, 0.2681], ["H", 0.6667, 0.6667, 0.2681], ["H", 0.6667, 0.1667, 0.2681], ["H", 0.8333, 0.5, 0.2681], ["H", 0.0, 0.8333, 0.2681], ["H", 1.0, 0.3333, 0.2681], ["Hf", 0.6488, 0.1449, 0.6887], ["O", 0.2748, 0.5597, 0.7141], ["O", 0.0593, 0.9274, 0.9033], ["O", 0.4557, 0.7553, 0.7412], ["Hf", 0.2251, 0.6714, 0.75], ["O", 0.2621, 0.8364, 0.8395], ["O", 0.1773, 0.0126, 0.8481], ["O", 0.862, 0.1559, 0.9582], ["O", 0.3704, 0.5022, 0.9042], ["O", 0.5704, 0.2924, 0.805], ["O", 0.2381, 0.2764, 0.8472], ["Ga", 0.0289, 0.6877, 0.6798], ["O", 0.3278, 0.5518, 0.8392], ["O", 0.8055, 0.2383, 0.8607], ["Hf", 0.1242, 0.8112, 0.8778], ["O", 0.4624, 0.0007, 0.9591], ["Ga", 0.1347, 0.4637, 0.6843], ["O", 0.7973, 0.1291, 0.6647], ["Hf", 0.4498, 0.7846, 0.695], ["O", 0.6761, 0.3425, 0.9589], ["O", 0.8067, 0.4401, 0.7705], ["O", 0.1562, 0.3229, 0.666], ["O", 0.1842, 0.8796, 0.9638], ["Ga", 0.8555, 0.5503, 0.8054], ["O", 0.9608, 0.8579, 0.7979], ["Ga", 0.7564, 0.9275, 0.8636], ["O", 0.0456, 0.6566, 0.8072], ["O", 0.2241, 0.8417, 0.7685], ["O", 0.0492, 0.4139, 0.8335], ["O", 0.3525, 0.196, 0.9607], ["Hf", 0.2203, 0.3962, 0.8046], ["O", 0.7771, 0.8043, 0.7124], ["Ga", 0.9041, 0.2144, 0.8271], ["O", 0.6916, 0.8587, 0.7869], ["Hf", 0.4968, 0.9864, 0.8787], ["Hf", 0.6245, 0.9306, 0.7575], ["O", 0.1999, 0.0192, 0.7171], ["O", 0.974, 0.3526, 0.7088], ["O", 0.2866, 0.0793, 0.7921], ["Hf", 0.1375, 0.8803, 0.8085], ["O", 0.6428, 0.8248, 0.6654], ["O", 0.6385, 0.2977, 0.6664], ["O", 0.0523, 0.6581, 0.7185], ["Ga", 0.8319, 0.9886, 0.9396], ["O", 0.325, 0.8495, 0.7123], ["O", 0.2645, 0.5974, 0.7883], ["Hf", 0.9351, 0.435, 0.8746], ["O", 0.3894, 0.3736, 0.8005], ["O", 0.8183, 0.4993, 0.9004], ["O", 0.462, 0.1247, 0.7076], ["Hf", 0.1637, 0.1514, 0.6918], ["O", 0.6045, 0.9332, 0.8535], ["Ga", 0.0308, 0.8532, 0.9415], ["O", 0.3447, 0.6848, 0.9587], ["O", 0.9375, 0.7229, 0.8597], ["Hf", 0.5127, 0.6772, 0.928], ["O", 0.8808, 0.6798, 0.9582], ["Hf", 0.6632, 0.2297, 0.7709], ["Hf", 0.8228, 0.9738, 0.6908], ["Ga", 0.5534, 0.4367, 0.7793], ["O", 0.6099, 0.1272, 0.907], ["O", 0.6456, 0.9722, 0.711], ["O", 0.7478, 0.5173, 0.7117], ["O", 0.7292, 0.7617, 0.8463], ["Hf", 0.3087, 0.8254, 0.9371], ["O", 0.2133, 0.3536, 0.7576], ["Hf", 0.001, 0.2618, 0.7492], ["O", 0.8723, 0.6875, 0.6642], ["O", 0.3415, 0.3174, 0.7067], ["O", 0.1187, 0.6204, 0.8713], ["O", 0.2932, 0.1234, 0.6626], ["Ga", 0.3118, 0.981, 0.6852], ["O", 0.5094, 0.0236, 0.7652], ["Ga", 0.354, 0.4589, 0.732], ["O", 0.8573, 0.9947, 0.8995], ["Hf", 0.3248, 0.3304, 0.9322], ["O", 0.9817, 0.4696, 0.9609], ["O", 0.5328, 0.5064, 0.741], ["O", 0.1714, 0.8388, 0.6621], ["O", 0.7914, 0.1409, 0.7555], ["O", 0.0862, 0.7138, 0.9212], ["Ga", 0.9111, 0.5542, 0.9361], ["O", 0.4986, 0.266, 0.7526], ["Ga", 0.7234, 0.6482, 0.6908], ["O", 0.9941, 0.1183, 0.7176], ["Ga", 0.0097, 0.327, 0.9438], ["O", 0.9996, 0.3718, 0.9069], ["O", 0.0226, 0.2352, 0.7941], ["Hf", 0.8943, 0.4673, 0.7294], ["O", 0.6686, 0.8415, 0.9565], ["Hf", 0.1998, 0.6324, 0.8309], ["O", 0.048, 0.4751, 0.7565], ["O", 0.7425, 0.1942, 0.8076], ["Ga", 0.7761, 0.78, 0.8062], ["Ga", 0.3774, 0.4565, 0.8652], ["O", 0.4797, 0.9741, 0.665], ["O", 0.457, 0.8124, 0.9088], ["Hf", 0.3738, 0.2115, 0.8293], ["Hf", 0.069, 0.0831, 0.8763], ["O", 0.4893, 0.1396, 0.8516], ["O", 0.9233, 0.0715, 0.8454], ["O", 0.706, 0.2778, 0.7234], ["O", 0.1576, 0.2196, 0.9069], ["O", 0.7909, 0.4583, 0.8418], ["Hf", 0.3392, 0.0389, 0.7502], ["O", 0.714, 0.592, 0.7961], ["O", 0.0245, 0.5267, 0.6638], ["O", 0.4545, 0.2906, 0.9094], ["O", 0.9729, 0.9708, 0.9595], ["O", 0.1674, 0.3395, 0.9605], ["Hf", 0.5232, 0.1967, 0.9355], ["Hf", 0.7272, 0.598, 0.8712], ["O", 0.5611, 0.5132, 0.6708], ["O", 0.9896, 0.0107, 0.6644], ["O", 0.3203, 0.6526, 0.6636], ["O", 0.4747, 0.5136, 0.9579], ["Hf", 0.546, 0.3497, 0.7086], ["Ga", 0.6715, 0.2594, 0.8382], ["O", 0.3148, 0.9392, 0.901], ["O", 0.6612, 0.6744, 0.9034], ["O", 0.5334, 0.4451, 0.8557]]}, "definitions": "The barrier for holes is the channel's valence edge less the insulator's, and that for electrons is the insulator's conduction edge less the channel's. By our own rule, the glass's valence edge passes over one filled level for every 20 anions, which in oxides usually puts it 0.2 to 0.7 eV under the highest, and with nitrogen can put it further. Its conduction edge passes over up to as many empty levels that are spread over fewer than ten atoms.", "notes_on_the_results": {"known_limit": "Against 12 measured cases on GaN and SiC, ten of this method's conduction edges were within about 0.8 eV, as often high as low. MgO's was about 3 eV too low, and that of an oxide of Al and Ti 1.5 eV too high. So a change in the barrier for electrons between insulators was no better than predicting none. "}, "run_times": ["r²SCAN and HSE06 on the channel's crystal (4 atoms): 11 s on 16 vCPUs (Intel Xeon).", "melt, quench and vibrations of the glass with PET-MAD, 6 runs (112 atoms): 1,640 to 2,486 s each on 4 vCPUs (AMD EPYC).", "r²SCAN relaxation of the glass in the DFT code, 6 runs (112 atoms): 163 to 326 s each on 16 vCPUs (AMD EPYC, Intel Xeon).", "levels of the glass in the DFT code, once with HSE06 and twice with dielectric-dependent PBE0, 6 runs (112 atoms): 487 to 642 s each on 16 vCPUs (AMD EPYC).", "melt and quench of the insulator on the channel with PET-MAD, 10 runs (289 atoms): 769 to 1,496 s each on 16 vCPUs (AMD EPYC, Intel Xeon).", "r²SCAN relaxation of the stack in the DFT code, 10 runs (379 atoms): 390 to 1,091 s each on 16 vCPUs (AMD EPYC)."]}